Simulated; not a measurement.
{"formula": "CuTa4S8", "space_group": "P-1", "property": "relaxed structure and formation energy", "method": {"name": "r²SCAN+rVV10", "program": "dft", "known_error": "On layered crystals in our tests, it missed measured formation enthalpies by 0.08 eV per atom and volumes by 1.9% on average. Its competing phases and elements may have used any of our builds. Put on one zero, their energies agreed within 0.13 meV per atom in nine of ten, but about one magnetic run in fifty ended in another state."}, "notes": ["A learned potential took the relaxation's first steps, and DFT finished it. No distortion of lower symmetry was looked for, except any that an order of spins or orbitals brings, so the crystal may be unstable against one.", "The values with spin–orbit coupling rest on a further run, with no atom moved. All the others leave it out.", "The hull is built from a list of measured and predicted phases of these elements, in the same method. Most of those were relaxed by a learned potential and then loosely by DFT, which in a few left the potential's cell as it was.", "In our tests the cohesive energies of 22 transition metals missed by 0.4 eV per atom on average, and a compound carries its elements' errors in proportion.", "The states at the Fermi level are averaged over about 0.1 eV.", "A label such as Ta1 counts that element's sites, in the structure's order.", "The formation energy is relative to fcc Cu, bcc Ta and orthorhombic S₈.", "Our list of phases has no other structure of this formula, so none was compared."], "structure": {"cell": {"a": 5.771, "b": 6.672, "c": 12.645, "alpha": 97.56, "beta": 94.48, "gamma": 90}, "sites": [["Cu", "2i", 0.1706, 0.2591, 0.0362], ["Ta", "2i", 0.216, 0.3146, 0.2589], ["Ta", "2i", 0.2173, 0.8149, 0.2597], ["Ta", "2i", 0.3, 0.4394, 0.7408], ["Ta", "2i", 0.2999, 0.9312, 0.7409], ["S", "2i", 0.0999, 0.655, 0.6191], ["S", "2i", 0.1038, 0.1555, 0.6216], ["S", "2i", 0.1434, 0.2155, 0.8621], ["S", "2i", 0.1502, 0.7165, 0.8662], ["S", "2i", 0.3553, 0.027, 0.1309], ["S", "2i", 0.3553, 0.5384, 0.1309], ["S", "2i", 0.3944, 0.0963, 0.3837], ["S", "2i", 0.3944, 0.5951, 0.3836]], "relaxed_in": "r²SCAN+rVV10", "before_relaxation": {"source": "a guess, made by putting other elements into another crystal's structure, and relaxing or resizing it with learned potentials", "space_group": "P-1", "cell": {"a": 5.8, "b": 6.706, "c": 13.005, "alpha": 97.35, "beta": 94.39, "gamma": 90.08}, "sites": [["Cu", "2i", 0.1734, 0.2593, 0.0378], ["Ta", "2i", 0.2095, 0.313, 0.2537], ["Ta", "2i", 0.2107, 0.8129, 0.2527], ["Ta", "2i", 0.2923, 0.4394, 0.7475], ["Ta", "2i", 0.2924, 0.935, 0.7475], ["S", "2i", 0.1036, 0.6573, 0.6273], ["S", "2i", 0.1048, 0.1579, 0.6299], ["S", "2i", 0.1447, 0.2167, 0.8677], ["S", "2i", 0.1515, 0.7171, 0.8691], ["S", "2i", 0.3572, 0.0288, 0.1312], ["S", "2i", 0.3569, 0.5371, 0.1312], ["S", "2i", 0.396, 0.0931, 0.3728], ["S", "2i", 0.3961, 0.5926, 0.3727]]}}, "values": {"formation_energy_eV_per_atom": -1.159, "energy_above_hull_meV_per_atom": 0, "cohesive_energy_eV_per_atom": 5.94, "band_gap_eV": 0.0, "states_at_fermi_level_per_eV_per_atom": 0.41, "unenhanced_sommerfeld_coefficient_mJ_per_K2_per_mol_of_atoms": 0.96, "density_g_per_cm3": 7.21, "volume_Å3_per_atom": 18.5, "magnetic_order": "none", "formation_energy_with_spin_orbit_eV_per_atom": -1.154, "band_gap_with_spin_orbit_eV": 0.0, "states_at_fermi_level_with_spin_orbit_per_eV_per_atom": 0.4, "dimensions_of_bonding": 2, "is_polar": false, "nearest_neighbours_Å": {"Cu–S": 2.18, "Ta–S": 2.44}, "neighbours": {"Cu": "4 S (1 at 2.18, 2 at 2.29 and 1 at 2.30 Å) and 1 Ta at 2.78 Å [CuS₄ tetrahedron, angles 95 to 122°]", "Ta1": "6 S at 2.45 to 2.53 Å, 1 Cu at 2.78 Å and 6 Ta (2 at 3.24, 2 at 3.34 and 2 at 3.40 Å) [TaS₆ trigonal prism]", "Ta2, Ta3 and Ta4": "6 S at 2.44 to 2.49 Å and 6 Ta at 3.24 to 3.43 Å [TaS₆ trigonal prism]", "S1, S2, S7 and S8": "3 Ta at 2.44 to 2.47 Å", "S3, S4, S5 and S6": "1 Cu at 2.18 to 2.30 Å and 3 Ta at 2.46 to 2.53 Å"}, "shortest_distances_of_other_pairs_Å": {"Cu–Cu": 3.94}, "lowest_mixture_of_other_formulas": [{"formula": "CuTa3S6", "space_group": "Cmc2_1", "share_of_atoms": 0.769, "formation_energy_eV_per_atom": -1.14, "structure_is_from": "our own calculations"}, {"formula": "TaS2", "space_group": "P6_3/mmc", "share_of_atoms": 0.231, "formation_energy_eV_per_atom": -1.209, "structure_is_from": "the Materials Project"}], "energy_above_that_mixture_meV_per_atom": -3}, "notes_on_the_results": {"notes": ["Through its 4 S, Cu shares a face with 1 Ta, and corners with 9 Ta. Through its 6 S, Ta1 shares a face with 1 Cu, and edges with 6 Ta. Through their 6 S, Ta2 to Ta4 each share edges with 6 Ta, and corners with 3 Cu.", "The strongest bonds, judged by their lengths, form layers, and the shortest contact between those is S–S at 3.49 Å.", "No lower state came from starting with parallel or opposed spins."]}, "run_times": {"relaxation_and_ground_state": ["The learned potential PET-MAD, first guess at the structure, which DFT may not use (26 atoms): 9 s on 4 vCPUs (Intel Xeon).", "r²SCAN+rVV10 single point, 14 runs: from 9 s (26 atoms, 90 k-points, light settings) to 67 s (52 atoms, 45 k-points, spin-polarised, light settings) on 16 vCPUs, summing to 8.2 min.", "r²SCAN+rVV10 relaxation, 2 runs (26 atoms): 41 s (96 k-points, 9 steps) and 61 s (216 k-points, 6 steps) on 16 vCPUs (AMD EPYC).", "r²SCAN+rVV10 single point with band energies (26 atoms, 108 k-points, bands at 256 k-points): 32 s on 16 vCPUs (AMD EPYC).", "r²SCAN+rVV10 single point with density of states (26 atoms, 50 k-points, 400-point k-mesh for the density of states): 18 s on 16 vCPUs (AMD EPYC).", "r²SCAN+rVV10+SOC single point with density of states (26 atoms, 50 k-points, 400-point k-mesh for the density of states): 2.1 min on 16 vCPUs (AMD EPYC).", "Together these used 3.4 vCPU-hours."]}}